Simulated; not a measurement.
{"formula": "CuTiTaS4", "space_group": "Imma", "property": "relaxed structure and formation energy", "method": {"name": "r²SCAN", "program": "dft", "known_error": "On compounds other than oxides and halides in our tests, it missed measured formation enthalpies by 0.06 eV per atom and volumes by 1.6% on average. Its competing phases and elements may have used any of our builds. Put on one zero, their energies agreed within 0.13 meV per atom in nine of ten, but about one magnetic run in fifty ended in another state."}, "notes": ["A learned potential took the relaxation's first steps, and DFT finished it. No distortion of lower symmetry was looked for, except any that an order of spins or orbitals brings, so the crystal may be unstable against one.", "The values with spin–orbit coupling rest on a further run, with no atom moved and the spins started along c. All the others leave it out.", "The hull is built from a list of measured and predicted phases of these elements, in the same method. Most of those were relaxed by a learned potential and then loosely by DFT, which in a few left the potential's cell as it was.", "In our tests the cohesive energies of 22 transition metals missed by 0.4 eV per atom on average, and a compound carries its elements' errors in proportion.", "The states at the Fermi level are averaged over about 0.1 eV.", "A label such as S1 counts that element's sites, in the structure's order.", "Our list of phases has no other structure of this formula, so none was compared.", "Without a U, r²SCAN can turn an insulating sulfide or selenide with moments into a metal, as r²SCAN did GaV₄S₈ in our tests, though most such metals had no gap in HSE06 either."], "caution": "Some of these results are doubtful; see the notes after them.", "values": {"formation_energy_eV_per_atom": -1.175, "energy_above_hull_meV_per_atom": 48, "cohesive_energy_eV_per_atom": 5.23, "band_gap_eV": 0.0, "states_at_fermi_level_per_eV_per_atom": 0.45, "unenhanced_sommerfeld_coefficient_mJ_per_K2_per_mol_of_atoms": 1.06, "density_g_per_cm3": 5.56, "volume_Å3_per_atom": 17.96, "magnetic_order": "antiferromagnetic", "kind_of_order_is_decided_in_this_method": true, "net_moment_μB_per_formula_unit": 0.0, "formation_energy_with_spin_orbit_eV_per_atom": -1.173, "band_gap_with_spin_orbit_eV": 0.0, "states_at_fermi_level_with_spin_orbit_per_eV_per_atom": 0.46, "dimensions_of_bonding": 3, "is_polar": false, "nearest_neighbours_Å": {"Cu–S": 2.23, "Ti–S": 2.46, "Ta–S": 2.47}, "neighbours": {"Cu": "4 S at 2.23 Å [CuS₄ tetrahedron]", "Ti": "6 S (4 at 2.46 and 2 at 2.48 Å) [TiS₆ octahedron, angles 86 to 94°]", "Ta": "6 S (2 at 2.47 and 4 at 2.48 Å) [TaS₆ octahedron]", "S1": "1 Cu at 2.23 Å, 1 Ti at 2.48 Å and 2 Ta at 2.48 Å", "S2": "1 Cu at 2.23 Å, 2 Ti at 2.46 Å and 1 Ta at 2.47 Å"}, "shortest_distances_of_other_pairs_Å": {"Ta–Ta": 3.49, "Ti–Ta": 3.54, "Ti–Ti": 3.6}, "lowest_mixture_of_other_formulas": [{"formula": "CuTi2S4", "space_group": "Fd-3m", "share_of_atoms": 0.5, "formation_energy_eV_per_atom": -1.359, "structure_is_from": "the Materials Project"}, {"formula": "Cu2Ta3S6", "space_group": "Cmc2_1", "share_of_atoms": 0.262, "formation_energy_eV_per_atom": -1.046, "structure_is_from": "the Materials Project"}, {"formula": "CuTa3S6", "space_group": "Cmc2_1", "share_of_atoms": 0.238, "formation_energy_eV_per_atom": -1.131, "structure_is_from": "our own calculations"}], "energy_above_that_mixture_meV_per_atom": 48}, "structure": {"cell": {"a": 6.983, "b": 7.191, "c": 10.013}, "sites": [["Cu", "4e", 0, 0.25, 0.6266], ["Ti", "4a", 0, 0, 0], ["Ta", "4c", 0.25, 0.25, 0.25], ["S", "8h", 0, 0.0057, 0.2471], ["S", "8i", 0.2414, 0.25, 0.0036]], "relaxed_in": "r²SCAN", "before_relaxation": {"source": "a calculated one from the Alexandria database", "space_group": "Imma", "cell": {"a": 7.016, "b": 7.2, "c": 10.052}, "sites": [["Cu", "4e", 0, 0.25, 0.6257], ["Ti", "4a", 0, 0, 0], ["Ta", "4c", 0.25, 0.25, 0.25], ["S", "8h", 0, 0.0046, 0.2462], ["S", "8i", 0.2408, 0.25, 0.0035]]}}, "notes_on_the_results": {"notes": ["Through its 4 S, Cu shares corners with 6 Ti and 6 Ta. Through its 6 S, Ti shares edges with 2 Ti and 4 Ta, and corners with 6 Cu. Through its 6 S, Ta shares edges with 4 Ti and 2 Ta, and corners with 6 Cu.", "The formation energy is relative to fcc Cu, ω-Ti (lower in r²SCAN than its usual form), bcc Ta and orthorhombic S₈.", "DFT often gives a metal weak moments that the real one lacks, so this one's may not be real."]}, "run_times": {"relaxation_and_ground_state": ["The learned potential PET-MAD, first guess at the structure, which DFT may not use (14 atoms): 14 s on 4 vCPUs (AMD EPYC).", "r²SCAN single point, 4 runs (14 atoms): from 9 s (5×5×5 k-mesh, light settings) to 27 s (48 k-points, spin-polarised) on 4 vCPUs, summing to 73 s.", "r²SCAN single point, 12 runs: from 9 s (14 atoms, 384 k-points) to 52 s (56 atoms, 32 k-points, spin-polarised, light settings) on 16 vCPUs (AMD EPYC), summing to 5.5 min.", "r²SCAN relaxation, 3 runs: from 9 s (14 atoms, 144 k-points, 5 steps) to 82 s (28 atoms, 192 k-points, spin-polarised, 4 steps) on 16 vCPUs (AMD EPYC), summing to 1.8 min.", "r²SCAN single point (14 atoms, 5×5×5 k-mesh, spin-polarised, light settings): 62 s on 16 vCPUs (AMD EPYC).", "r²SCAN single point with band energies (28 atoms, 192 k-points, bands at 114 k-points, spin-polarised): 74 s on 16 vCPUs (AMD EPYC).", "r²SCAN single point with density of states (28 atoms, 54 k-points, 432-point k-mesh for the density of states, spin-polarised): 48 s on 16 vCPUs (AMD EPYC).", "r²SCAN+SOC single point with density of states (28 atoms, 54 k-points, 432-point k-mesh for the density of states): 99 s on 16 vCPUs (AMD EPYC).", "Together these used 3.3 vCPU-hours."]}}